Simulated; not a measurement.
{"formula": "TlBa3RhO6", "space_group": "R-3c", "property": "band gap", "method": {"name": "HSE06, without phonons or spin–orbit coupling, but for the values that name the coupling", "program": "dft", "known_error": "In our tests on 13 compounds of Ru, Rh or Os without moments, to which it gave under 2.3 eV, HSE06's gap was always wider than the measured one, by 0.35 eV on average."}, "notes": ["The change that spin–orbit coupling makes to the gap is from HSE06 made self-consistent with it.", "Coordinates of k are in the reciprocal axes of the conventional cell."], "structure": {"cell": {"a": 10.121, "c": 12.05}, "sites": [["Tl", "6a", 0, 0, 0.25], ["Ba", "18e", 0.3651, 0, 0.25], ["Rh", "6b", 0, 0, 0], ["O", "36f", 0.0166, 0.1665, 0.3916]], "relaxed_in": "r²SCAN", "starting_structure": "a guess, made by putting other elements into another crystal's structure, and relaxing or resizing it with learned potentials"}, "values": {"band_gap_eV": 2.0, "gap_type": "indirect", "valence_top_at": "zone-boundary point k = (0.5, 0.5, 0)", "conduction_bottom_at": "Γ", "least_direct_gap_eV": 2.16, "least_direct_gap_at": "Γ", "band_gap_with_spin_orbit_eV": 1.99, "least_direct_gap_with_spin_orbit_eV": 2.1}, "ground_state": {"method": "r²SCAN", "program": "dft", "energy_above_hull_meV_per_atom": 0, "band_gap_eV": 0.99, "band_gap_with_spin_orbit_eV": 0.97, "magnetic_order": "none"}, "run_times": {"this_property": ["HSE06 single point with band energies, 2 runs (22 atoms): 24 s (3×3×3 k-mesh, bands at 1 k-point) and 29 s (54 k-points, bands at 2 k-points) on 16 vCPUs.", "HSE06+SOC single point with band energies (22 atoms, 3×3×3 k-mesh, bands at 1 k-point): 1.7 min on 32 vCPUs (Intel Xeon).", "Together these used 67 vCPU-minutes."]}}